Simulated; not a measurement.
{"formula": "Na2HfGeTe4", "space_group": "P2/m", "property": "band gap", "method": {"name": "HSE06, without phonons or spin–orbit coupling, but for the values that name the coupling", "program": "dft", "known_error": "In our tests on 27 semiconductors to which it gave under 1 eV, HSE06 missed the measured gap by 0.2 eV on average."}, "notes": ["The change that spin–orbit coupling makes to the gap is from HSE06 made self-consistent with it.", "Coordinates of k are in the reciprocal axes of the conventional cell."], "structure": {"cell": {"a": 7.395, "b": 4.206, "c": 7.691, "beta": 107.63}, "sites": [["Na", "1a", 0, 0, 0], ["Na", "1e", 0.5, 0.5, 0], ["Hf", "1f", 0, 0.5, 0.5], ["Ge", "1g", 0.5, 0, 0.5], ["Te", "2m", 0.2357, 0, 0.7187], ["Te", "2n", 0.2512, 0.5, 0.2791]], "relaxed_in": "r²SCAN+rVV10", "starting_structure": "a calculated one from the Alexandria database"}, "values": {"band_gap_eV": 0.68, "gap_type": "indirect", "valence_top_at": "zone-boundary point k = (0, 0.5, 0)", "conduction_bottom_at": "zone-boundary point k = (0.5, 0, −0.5)", "least_direct_gap_eV": 0.85, "least_direct_gap_at": "zone-boundary point k = (0.5, 0, −0.5)", "band_gap_with_spin_orbit_eV": 0.66, "least_direct_gap_with_spin_orbit_eV": 0.77}, "ground_state": {"method": "r²SCAN+rVV10", "program": "dft", "energy_above_hull_meV_per_atom": 22, "band_gap_eV": 0.39, "band_gap_with_spin_orbit_eV": 0.38, "magnetic_order": "none"}, "run_times": {"this_property": ["HSE06 single point with band energies (8 atoms, 72 k-points, bands at 5 k-points): 44 s on 16 vCPUs (Intel Xeon).", "HSE06 single point (8 atoms, 16 k-points): 7 s on 16 vCPUs (AMD EPYC).", "HSE06+SOC single point (8 atoms, 16 k-points): 1.9 min on 16 vCPUs (Intel Xeon).", "Together these used 44 vCPU-minutes."]}}